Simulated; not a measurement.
{"formula": "Zn2TeSe", "space_group": "P-4m2", "property": "infrared spectrum", "method": {"name": "r²SCAN+rVV10, from the harmonic vibrations at Γ and the Born charges, with the response to a field in r²SCAN", "program": "dft", "known_error": "In our tests of r²SCAN on 200 measured infrared and Raman lines of 41 crystals, half of the frequencies were within 1.6% and nine in ten within 7%, soft ones worst, but no intensity was compared with a measurement."}, "notes": ["By symmetry, the optical modes are A1, seen in Raman spectra alone; and 2B2 + 3E, seen in both Raman and infrared spectra.", "The lines are at their harmonic, transverse frequencies. Stability away from Γ wasn't calculated. Intensities are areas, averaged over directions and for a mole of the formula as it's written. A relative one has the largest as 100, and is null where symmetry forbids the line. Brackets give the direction of the field that is absorbed. Only the main shares of the kinetic energy are given. A line with no motion named may still stretch bonds.", "The values leave out spin–orbit coupling.", "The remaining notes are on the crystal's structure and ground state.", "The gap in r²SCAN+rVV10 is typically 20 to 30% too narrow, by our tests.", "With spin–orbit coupling a gap in r²SCAN+rVV10 is usually too narrow, so it needn't be nearer the real one than the gap without."], "caution": "Some of these results are doubtful; see the notes after them.", "structure": {"cell": {"a": 4.152, "c": 5.847}, "sites": [["Zn", "2g", 0, 0.5, 0.2686], ["Te", "1a", 0, 0, 0], ["Se", "1c", 0.5, 0.5, 0.5]], "relaxed_in": "r²SCAN+rVV10", "starting_structure": "an ordered model of a disordered alloy, made by putting other elements into a structure from the Materials Project or the Crystallography Open Database and relaxing it with the learned potential PET-OMat"}, "values": {"infrared_active_lines": 5, "strongest_line_cm-1": 196, "its_intensity_km_per_mol": 230, "total_intensity_km_per_mol": 635, "highest_polar_longitudinal_frequency_cm-1": 229, "lines": [{"frequency_cm-1": 61, "symmetry": "E (⊥ c)", "relative_intensity": 0, "raman_active": true, "kinetic_energy": "Zn 55%, Te 23%, Se 21%"}, {"frequency_cm-1": 168, "symmetry": "B2 (∥ c)", "relative_intensity": 4, "raman_active": true, "kinetic_energy": "Te 57%, Se 34%", "motion": "stretches Zn–Te"}, {"frequency_cm-1": 190, "symmetry": "E (⊥ c)", "relative_intensity": 87, "raman_active": true, "kinetic_energy": "Zn 63%, Te 37%", "motion": "stretches Zn–Te"}, {"frequency_cm-1": 191, "symmetry": "A1", "relative_intensity": null, "raman_active": true, "kinetic_energy": "Zn 100%"}, {"frequency_cm-1": 195, "symmetry": "B2 (∥ c)", "relative_intensity": 85, "raman_active": true, "kinetic_energy": "Zn 53%, Se 43%", "motion": "stretches Zn–Se"}, {"frequency_cm-1": 196, "symmetry": "E (⊥ c)", "relative_intensity": 100, "raman_active": true, "kinetic_energy": "Se 55%, Zn 43%", "motion": "stretches Zn–Se"}]}, "ground_state": {"method": "r²SCAN+rVV10", "program": "dft", "energy_above_hull_meV_per_atom": 25, "magnetic_order": "none"}, "notes_on_the_results": {"notes": ["The second strongest line, at 190 cm⁻¹, is 87% as strong as the strongest, so a small error could make them change places.", "The Born charges, as means over directions and each element's atoms, are 2.04 for Zn, −1.82 for Te and −2.25 for Se.", "The remaining notes are on the crystal's structure and ground state.", "Another structure of this formula, one from Alexandria in space group I-42d, lies 11 meV per atom below the crystal."]}, "run_times": {"this_property": ["r²SCAN+rVV10 finite-difference Γ-point phonons with their ground state (4 atoms, 216 k-points): 17 s on 16 vCPUs (AMD EPYC 9R45).", "r²SCAN DFPT permittivity and Born charges with their ground state (4 atoms, 216 k-points, 1,000-point k-mesh for the density and further k-points of its own for the field's response): 64 s on 4 vCPUs (AMD EPYC).", "Together these used 8.8 vCPU-minutes."]}}